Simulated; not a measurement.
{"formula": "K4Y3ScS8", "space_group": "R-3m", "property": "band gap", "method": {"name": "HSE06, without phonons or spin–orbit coupling, but for the values that name the coupling", "program": "dft", "known_error": "In our tests on 150 semiconductors to which it gave 1 to 4 eV, HSE06 missed the measured gap by 0.3 eV on average, and was up to about 1 eV too narrow in ionic ones."}, "notes": ["Whether the gap is direct is left open, since the calculated cell is nearly 4 copies of a smaller one, whose bands it folds together."], "values": {"band_gap_eV": 3.09, "gap_type": null, "least_direct_gap_eV": null, "band_gap_with_spin_orbit_eV": 3.05}, "structure": {"cell": {"a": 7.947, "c": 21.774}, "sites": [["K", "3a", 0, 0, 0], ["K", "9e", 0.5, 0, 0], ["Y", "9d", 0.5, 0, 0.5], ["Sc", "3b", 0, 0, 0.5], ["S", "6c", 0, 0, 0.2353], ["S", "18h", 0.1612, 0.8388, 0.5668]], "relaxed_in": "r²SCAN+rVV10", "starting_structure": "a calculated one from the Alexandria database"}, "ground_state": {"method": "r²SCAN+rVV10", "program": "dft", "energy_above_hull_meV_per_atom": 9, "band_gap_eV": 2.43, "magnetic_order": "none"}, "notes_on_the_results": {"notes": ["The gap with spin–orbit coupling is HSE06's, less the 0.04 eV that the coupling takes from the gap in r²SCAN on this structure."]}, "run_times": {"this_property": ["HSE06 single point with band energies (16 atoms, 3×3×3 k-mesh, bands at 3 k-points): 33 s on 16 vCPUs (Intel Xeon).", "r²SCAN single point, 2 runs (16 atoms): 5 s (3×3×3 k-mesh) and 17 s (100 k-points) on 4 vCPUs.", "r²SCAN single point with band energies (16 atoms, 3×3×3 k-mesh, bands at 38 k-points): 7 s on 16 vCPUs (Intel Xeon).", "r²SCAN single point with band energies (16 atoms, 3×3×3 k-mesh, bands at 3 k-points): 7 s on 4 vCPUs (AMD EPYC).", "r²SCAN+SOC single point with band energies (16 atoms, 3×3×3 k-mesh, with a search for the band edges over many further k-points): 14 s on 16 vCPUs (Intel Xeon).", "Together these used 16 vCPU-minutes.", "Of these, the runs added for a study of the band edges with spin–orbit coupling (methods run: r²SCAN, r²SCAN+SOC) used 7.5 vCPU-minutes.", "A calculation may also rest on runs that weren't added for it."]}}